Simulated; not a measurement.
{"subject": "Diffusion of one N adatom on bare TiN(111), ending in Ti", "series": ["Adatoms on bare TiN(111), ending in Ti, in which the adatom changes", "N adatoms on bare faces of compounds and semiconductors, in which the substrate changes"], "substrate": "The cell has Ti₄₈N₃₆O₁₂ and one adatom, in 10.35 × 10.35 Å at 120°, and is 23.7 Å high. The slab was cut from the bulk crystal, with 7 atomic layers, of which 4 are Ti. The lowest 3 are held at the bulk's places. A held layer of O covers its back. Its lattice constants are r²SCAN+rVV10's. This slab's lowest state is magnetic in r²SCAN+rVV10, and more weakly so in RPBE, which wasn't checked against a measurement. In rev-vdW-DF2 the slab's moments of over 0.3 μB are all parallel. The clean slab was relaxed in each semilocal method, also from one random shake, which found nothing lower by over 0.02 eV.", "method": {"rev-vdW-DF2": "Plane-wave PAW in the DFT code, with a cutoff of 510 eV (the middle of a smooth one), 3 × 3 k-points centred on Γ, Gaussian smearing of 0.15 eV extrapolated to zero, and a dipole correction. Spin is collinear, with a free moment. Each site and saddle is converged to 0.03 eV/Å on DFT's own forces, and each saddle's DFT curvature along its path is negative or nearly zero, unless a doubt says otherwise. Forces had an SCF tolerance of 1e-6 eV an atom, which is looser than the default. Each energy had the default, and the program's search for lower electronic states. In a magnetic slab that search keeps the order of the slab's moments.", "r²SCAN+rVV10": "Converged in the same way in the same cell, with a cutoff of 570 eV. Its points began at rev-vdW-DF2's, and it had no search of its own for other sites or paths.", "RPBE": "Converged in the same way in the same cell, with a cutoff of 510 eV. Its points began at rev-vdW-DF2's, and it had no search of its own for other sites or paths.", "search": "The learned potential PET-MAD-S v1.6.0, corrected to this case's 14 rev-vdW-DF2 points, proposed the structures. From 6 unlike places it found 2 sites and traced 2 paths between sites. Exchange with the surface's atoms isn't covered. Every energy here is DFT's, but which sites a saddle joins, and the stability of each point in other directions, rest on that corrected potential.", "left_out": "The energies have no zero-point or thermal part, and no spin–orbit coupling. The cell is neutral, and the surface has no defects but those named."}, "known_errors": ["Against 87 measured barriers on flat faces, mostly of metals, r²SCAN+rVV10's median error is 26% (0.08 eV), more often too high than too low, which misses our mark of 20%. Between cases that share an adatom or a substrate and differ by over 0.1 eV, it has the right order in 169 of 186 pairs, with a mean error of 47% of the mean difference. The measurements have errors too, and those of different laboratories sometimes differ severalfold. Only 9 of them aren't on metals (Ge(001), Si(001), TiO2(110), graphene), and there the median error is 31% (0.09 eV), or 26% in PBEsol.", "Against 26 measured adsorption energies of metal atoms, nearly all on metals, r²SCAN+rVV10's median error is 26% (0.53 eV; always guessing the measured median gives 15%), and it binds too strongly in 21. That misses our mark of 10%.", "A harder search from other starts, begun on another potential, was made for 19 random cases of this sort (4 slower ones, on the less symmetric faces above all, had not ended, and may do worse). It changed 1 of 18 barriers by over 0.03 eV (+0.12 eV), and 3 more had a value in only one of the searches. Rearranged structures are only met by chance, and it met one over 0.1 eV below the usual search's lowest in 4 of those cases. In one its lowest site was 0.1 eV (3%) lower.", "Thicker or wider slabs of this sort weren't tried with an adatom."], "meanings": "An adsorption energy is from the clean slab and the free atom, and is negative where the atom binds. A barrier for hopping is the highest saddle on the lowest route that was found from the adatom's lowest site to a copy of it, less that site's energy. A structure counts as rearranged, and not as a site, if an atom of the slab has left its place, or if the adatom lies over 2 Å below where it would touch the slab from above (by covalent radii).", "doubts": ["Some of these results are doubtful; see the notes after them."], "energies_eV": {"barrier for hopping, in the easiest direction": {"rev-vdW-DF2": 0.821, "r²SCAN+rVV10": 0.835, "RPBE": 0.722}, "adsorption energy": {"rev-vdW-DF2": -7.927, "r²SCAN+rVV10": -7.65, "RPBE": -7.311}}, "agreement_between_methods": ["The barrier for hopping spans 0.113 eV among these 3 methods, or 14% of their mean size.", "The adsorption energy spans 0.616 eV among these 3 methods, or 8% of their mean size.", "They agree on the sign of each energy that more than one of them gives."], "rates_per_second": {"about": "At 25, 100, 250 and 400 °C, for crossing one copy of that saddle from the site that its barrier counts from, by transition-state theory with no tunnelling or recrossing. Every method takes rev-vdW-DF2's prefactors, which treat the adatom alone, on a held slab, as a quantum harmonic oscillator. The prefactors haven't been checked against measurements, and an error of 0.1 eV in a barrier changes a rate 49-fold at 25 °C and 5.6-fold at 400 °C.", "hopping, in the easiest direction": {"prefactor": "9.8e12, 9.7e12, 9.6e12, 9.6e12 (from vibrations of 13.1, 13.1 and 17.1 THz at the site, and 16.6 and 18.5 THz across the saddle)", "rev-vdW-DF2": "1.3e-1, 7.9e1, 1.2e5, 6.8e6", "r²SCAN+rVV10": "7.5e-2, 5.1e1, 8.7e4, 5.4e6", "RPBE": "6.1e0, 1.7e3, 1.1e6, 3.8e7", "fastest_over_slowest": "81, 34, 12, 7"}}, "routes_in_rev-vdW-DF2": {"barrier for hopping, in the easiest direction": "Routes of this height span the whole plane. On the corrected potential one of them has 2 moves, of 1.7 and 1.7 Å, and advances by (2.6, -1.5) Å."}, "sites_and_saddles_in_rev-vdW-DF2": {"lowest site": {"nearest_neighbours_A": "3 Ti at 1.93", "height_over_the_clean_slab's_outermost_atom_A": 1.13, "most_displaced_atom_of_the_slab": "Ti, by 0.13 Å", "adatom's_Bader_charge_e": -1.44, "adatom's_Hirshfeld_moment_muB_along_the_top_layer's": 0.0, "change_in_the_work_function_eV": 0.11, "atoms_around_the_adatom_A": "N 0.00 0.00 0.00; Ti -1.63 0.00 -1.04; Ti 0.82 1.41 -1.04; Ti 0.82 -1.41 -1.04; N 1.73 0.00 -2.25; N -0.86 1.50 -2.25; N -0.86 -1.50 -2.25; Ti 0.00 0.00 -3.48; Ti -1.73 -3.00 -1.15; Ti 3.47 0.00 -1.15; Ti -1.73 3.00 -1.15; N 1.73 -2.99 -2.24; N 1.73 2.99 -2.24; N -3.46 0.00 -2.24"}, "saddle of the hop": {"energy_over_the_lowest_site_eV": 0.821, "nearest_neighbours_A": "2 Ti at 1.86", "height_over_the_clean_slab's_outermost_atom_A": 1.25, "most_displaced_atom_of_the_slab": "N, by 0.12 Å", "adatom's_Bader_charge_e": -1.38, "adatom's_Hirshfeld_moment_muB_along_the_top_layer's": 0.0, "change_in_the_work_function_eV": 0.19, "adatom's_rough_share_of_the_motion_along_the_path": 0.93, "atoms_around_the_adatom_A": "N 0.00 0.00 0.00; Ti -0.13 1.43 -1.19; Ti -0.13 -1.43 -1.19; N 0.71 0.00 -2.48; Ti 2.35 0.00 -1.21; Ti -2.73 0.00 -1.24; N -1.88 1.49 -2.35; N -1.88 -1.49 -2.35; Ti -1.03 0.00 -3.60; N 0.72 3.00 -2.38; N 0.72 -3.01 -2.38; Ti 2.41 2.99 -1.27; Ti 2.41 -2.99 -1.27"}, "other site 1": {"energy_over_the_lowest_site_eV": 0.637, "nearest_neighbours_A": "1 Ti at 1.95, 2 Ti at 1.96", "height_over_the_clean_slab's_outermost_atom_A": 1.19, "most_displaced_atom_of_the_slab": "N, by 0.15 Å", "adatom's_Bader_charge_e": -1.42, "adatom's_Hirshfeld_moment_muB_along_the_top_layer's": 0.0, "change_in_the_work_function_eV": 0.15, "atoms_around_the_adatom_A": "N 0.00 0.00 0.00; Ti -0.81 -1.40 -1.10; Ti -0.80 1.41 -1.10; Ti 1.62 0.01 -1.09; N 0.01 0.01 -2.45; Ti -3.44 0.01 -1.22; Ti 1.73 -2.98 -1.22; Ti 1.73 2.99 -1.22; N -2.58 -1.48 -2.30; N 0.01 -2.98 -2.30; N -2.58 1.49 -2.30; N 2.59 -1.49 -2.30; N 0.01 2.99 -2.30; N 2.59 1.50 -2.30; Ti -1.74 0.01 -3.54; Ti 0.88 -1.51 -3.54; Ti 0.88 1.52 -3.54"}}, "clean_surface": {"work_function_eV": {"rev-vdW-DF2": 4.71, "r²SCAN+rVV10": 4.57, "RPBE": 4.34}, "top_layer's_d_band_centre_from_the_Fermi_level_eV": {"rev-vdW-DF2": {"Ti": 1.06}}, "largest_Hirshfeld_moment_of_an_atom_muB": {"rev-vdW-DF2": 0.62, "r²SCAN+rVV10": 0.79, "RPBE": 0.7}}, "free_atom": {"moment_muB": {"rev-vdW-DF2": 3.0, "r²SCAN+rVV10": 3.0, "RPBE": 3.0}}, "notes_on_the_results": {"doubts": ["For the saddle of the hop, the program warned in rev-vdW-DF2 that it couldn't confirm the electronic state as the lowest.", "For the lowest site and saddle of the hop, the program warned in r²SCAN+rVV10 that it couldn't confirm the electronic state as the lowest.", "For the saddle of the hop, the program warned in RPBE that it couldn't confirm the electronic state as the lowest."]}, "run_times": ["r²SCAN+rVV10 relaxation of a clean slab (96 atoms): 1,383 s on 16 vCPUs (AMD EPYC).", "rev-vdW-DF2 relaxation of a clean slab, 2 runs (96 atoms): 55 to 459 s each on 16 vCPUs (AMD EPYC).", "search for sites and paths on the learned potential PET-MAD-S v1.6.0 (97 atoms): 136 s on 8 vCPUs (AMD EPYC).", "rev-vdW-DF2 single points that steer the search in the DFT code, 2 runs (97 atoms): 158 to 434 s each on 16 vCPUs (AMD EPYC, Intel Xeon).", "search for sites and paths on the learned potential PET-MAD-S v1.6.0, corrected to the DFT points so far, 3 runs (97 atoms): 98 to 191 s each on 8 vCPUs (AMD EPYC, Intel Xeon).", "rev-vdW-DF2 points that settle a minimum, and its search for lower states, in the DFT code, 2 runs (97 atoms): 840 to 1,680 s each on 16 vCPUs (AMD EPYC, Intel Xeon).", "rev-vdW-DF2 points that settle a saddle, and its search for lower states, in the DFT code (97 atoms): 1,682 s on 16 vCPUs (Intel Xeon).", "rev-vdW-DF2 single point of a clean slab, with the search for lower states, in the DFT code (96 atoms): 538 s on 16 vCPUs (AMD EPYC).", "rev-vdW-DF2 states of a free atom in the DFT code (1 atoms): 34 s on 8 vCPUs (AMD EPYC).", "rev-vdW-DF2 single points for the adatom's vibrations in the DFT code, 2 runs (97 atoms): 723 to 1,003 s each on 16 vCPUs (AMD EPYC 9755, Intel Xeon 6975P-C).", "r²SCAN+rVV10 single point of a clean slab, with the search for lower states, in the DFT code (96 atoms): 1,180 s on 16 vCPUs (AMD EPYC).", "r²SCAN+rVV10 states of a free atom in the DFT code (1 atoms): 46 s on 8 vCPUs (AMD EPYC).", "r²SCAN+rVV10 points that settle a minimum, and its search for lower states, in the DFT code (97 atoms): 1,834 s on 32 vCPUs (Intel Xeon).", "r²SCAN+rVV10 points that settle a saddle, and its search for lower states, in the DFT code (97 atoms): 2,865 s on 32 vCPUs (AMD EPYC 9755).", "RPBE relaxation of a clean slab, 2 runs (96 atoms): 45 to 466 s each on 16 vCPUs (AMD EPYC).", "RPBE single point of a clean slab, with the search for lower states, in the DFT code (96 atoms): 516 s on 16 vCPUs (AMD EPYC).", "RPBE states of a free atom in the DFT code (1 atoms): 16 s on 8 vCPUs (AMD EPYC).", "RPBE points that settle a minimum, and its search for lower states, in the DFT code (97 atoms): 898 s on 16 vCPUs (AMD EPYC).", "RPBE points that settle a saddle, and its search for lower states, in the DFT code (97 atoms): 924 s on 16 vCPUs (AMD EPYC)."]}